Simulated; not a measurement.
{"formula": "CaAg2Al", "space_group": "R-3m", "property": "electric field gradients and quadrupole couplings", "method": {"name": "r²SCAN", "program": "dft", "known_error": "In our tests on 74 crystals, 83 quadrupole couplings of various elements lay typically 10% from the measured ones, and within 25% four times in five, though small ones can be far off."}, "notes": ["The gradients are for atoms at rest. Vzz is the tensor's principal value of largest size. A coupling is the size of eQVzz/h, for the isotope's tabulated quadrupole moment Q (Stone, IAEA, INDC(NDS)-0833, 2021)."], "caution": "Some of these results are doubtful; see the notes after them.", "values": {"sites": {"Ca": {"Vzz_1e21_V_per_m2": -1.68, "asymmetry": 0.0, "isotope": "43Ca", "quadrupole_coupling_size_MHz": 1.66, "highest_NQR_line_MHz": 0.355}, "Ag": {"Vzz_1e21_V_per_m2": 11.6, "asymmetry": 0.0}, "Al": {"Vzz_1e21_V_per_m2": 2.94, "asymmetry": 0.0, "Vzz_axis": "along c", "isotope": "27Al", "quadrupole_coupling_size_MHz": 10.4, "highest_NQR_line_MHz": 3.13}}}, "structure": {"cell": {"a": 4.552, "c": 14.798}, "sites": [["Ca", "3a", 0, 0, 0], ["Ag", "6c", 0, 0, 0.2046], ["Al", "3b", 0, 0, 0.5]], "relaxed_in": "r²SCAN", "starting_structure": "a calculated one from the Alexandria database"}, "ground_state": {"method": "r²SCAN", "program": "dft", "energy_above_hull_meV_per_atom": 51, "magnetic_order": "none"}, "notes_on_the_results": {"notes": ["By Löwdin's projections, Al's p orbital along the axis of Vzz holds 0.93 electrons, and the two across it 0.99 each on average. These counts move charge from anions to cations, so they compare only between sites with like neighbours, and to about 0.03 electron. In our tests an imbalance of under 0.2 electron followed the gradient poorly.", "At Ca and Ag, a coarser mesh of k-points may change the gradient by up to a quarter, or by 0.04 × 10²¹ V/m² where it is small.", "The remaining notes are on the crystal's structure and ground state.", "Another structure of this formula, one from Alexandria in space group Pnma, lies 45 meV per atom below the crystal."]}, "run_times": {"this_property": ["r²SCAN single point with electric field gradients, 2 runs (4 atoms): 6 s (5,488 k-points) and 11 s (12,800 k-points) on 16 vCPUs (Intel Xeon).", "r²SCAN single point (4 atoms, 2,560 k-points): 24 s on 4 vCPUs (Intel Xeon).", "Together these used 6.1 vCPU-minutes."]}}